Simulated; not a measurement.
{"formula": "C2H8N4O6Zn", "space_group": "P-1", "property": "relaxed structure and formation energy", "method": {"name": "r²SCAN+rVV10", "program": "dft", "known_error": "On molecular and organic crystals with hydrogen in our tests, none with a Hubbard U, it put 14 formation energies 0.1 eV per atom below their measured enthalpies, and made volumes 5% too small, on average. Its competing phases and elements may have used any of our builds. Put on one zero, their energies agreed within 0.13 meV per atom in nine of ten, but about one magnetic run in fifty ended in another state."}, "notes": ["The hull is built from a list of measured and predicted phases of these elements, in the same method. Most of those were relaxed by a learned potential and then loosely by DFT, which in a few left the potential's cell as it was.", "The formation energy leaves out zero-point energy, which matters with so much hydrogen.", "The cohesive energy is relative to free atoms, and not to free molecules.", "An organic compound can lie far above the hull and still keep, since its bonds change only over high barriers.", "The groups are judged by their atoms' distances, and leave out bonds to metals.", "A label such as C1 counts that element's sites, in the structure's order.", "The formation energy is relative to hcp Zn, graphite, O₂ molecules, N₂ molecules and H₂ molecules.", "Our list of phases has no other structure of this formula, so none was compared.", "In a crystal of molecules, the gap in r²SCAN+rVV10 was typically 35 to 45% narrower than by G₀W₀ in our tests."], "structure": {"cell": {"a": 7.065, "b": 7.38, "c": 8.748, "alpha": 96.11, "beta": 113.56, "gamma": 108.05}, "sites": [["Zn", "2i", 0.2434, 0.3029, 0.2698], ["C", "2i", 0.3399, 0.5443, 0.7582], ["C", "2i", 0.4976, 0.6909, 0.9276], ["O", "2i", 0.0931, 0.8621, 0.8559], ["O", "2i", 0.1851, 0.5479, 0.2002], ["O", "2i", 0.2855, 0.0494, 0.328], ["O", "2i", 0.3031, 0.2328, 0.0494], ["O", "2i", 0.3451, 0.0015, 0.6465], ["O", "2i", 0.4281, 0.7316, 0.0331], ["N", "2i", 0.0674, 0.3213, 0.5416], ["N", "2i", 0.1296, 0.4176, 0.7016], ["N", "2i", 0.2344, 0.3882, 0.5036], ["N", "2i", 0.4071, 0.5276, 0.6371], ["H", "2i", 0.0742, 0.5892, 0.2183], ["H", "2i", 0.1524, 1.0027, 0.9179], ["H", "2i", 0.1969, 0.8068, 0.9248], ["H", "2i", 0.2307, 0.61, 0.1217], ["H", "2i", 0.2021, 0.8918, 0.6112], ["H", "2i", 0.2994, 0.0448, 0.4437], ["H", "2i", 0.3862, 0.0902, 0.7559], ["H", "2i", 0.4228, 0.038, 0.3317]], "relaxed_in": "r²SCAN+rVV10", "before_relaxation": {"source": "a measured one from the Crystallography Open Database", "space_group": "P-1", "cell": {"a": 7.153, "b": 7.752, "c": 8.775, "alpha": 97.05, "beta": 112.73, "gamma": 108.63}, "sites": [["Zn", "2i", 0.2482, 0.3022, 0.2691], ["C", "2i", 0.336, 0.5441, 0.756], ["C", "2i", 0.4896, 0.6905, 0.925], ["O", "2i", 0.0845, 0.8625, 0.8641], ["O", "2i", 0.1774, 0.5285, 0.1926], ["O", "2i", 0.2949, 0.0647, 0.3333], ["O", "2i", 0.314, 0.2301, 0.0535], ["O", "2i", 0.3454, 0.0011, 0.6485], ["O", "2i", 0.4189, 0.7269, 0.0286], ["N", "2i", 0.0681, 0.3251, 0.539], ["N", "2i", 0.1278, 0.4222, 0.6988], ["N", "2i", 0.2362, 0.3877, 0.5025], ["N", "2i", 0.4066, 0.5254, 0.6376], ["H", "2i", 0.095, 0.571, 0.217], ["H", "2i", 0.144, 0.98, 0.914], ["H", "2i", 0.168, 0.813, 0.922], ["H", "2i", 0.217, 0.589, 0.131], ["H", "2i", 0.228, 0.911, 0.627], ["H", "2i", 0.303, 0.052, 0.429], ["H", "2i", 0.392, 0.071, 0.748], ["H", "2i", 0.402, 0.047, 0.328]]}}, "values": {"formation_energy_eV_per_atom": -0.789, "energy_above_hull_meV_per_atom": 139, "cohesive_energy_eV_per_atom": 4.22, "band_gap_eV": 4.37, "gap_is_direct": false, "least_direct_gap_eV": 4.41, "density_g_per_cm3": 2.16, "volume_Å3_per_atom": 9.13, "magnetic_order": "none", "covalent_groups_of_non_metals_per_formula_unit": {"C2N4O2": 1, "H2O": 4}, "dimensions_of_bonding": 0, "is_polar": false, "nearest_neighbours_Å": {"O–H": 0.97, "C–O": 1.26, "N–N": 1.32, "C–N": 1.33, "Zn–O": 2.04}, "neighbours": {"Zn": "4 O at 2.04 to 2.18 Å and 2 N at 2.11 and 2.14 Å [ZnO₄N₂ octahedron, angles 76 to 96°]", "C1": "2 N at 1.33 Å (111° apart) and 1 C at 1.48 Å", "C2": "2 O at 1.26 Å (126° apart) and 1 C at 1.48 Å", "O1, O2 and O3": "2 H at 0.97 to 0.99 Å (104 to 112° apart) and 1 Zn at 2.04 to 2.08 Å", "O4": "1 C at 1.26 Å and 1 Zn at 2.18 Å (C–O–Zn 117°)", "O5": "2 H at 0.98 Å (109° apart)", "O6": "1 C at 1.26 Å", "N1": "2 N at 1.32 and 1.33 Å (109° apart)", "N2": "1 N at 1.33 Å and 1 C at 1.33 Å (N–N–C 105°)", "N3": "2 N at 1.32 Å (110° apart) and 1 Zn at 2.11 Å", "N4": "1 N at 1.32 Å, 1 C at 1.33 Å (N–N–C 105°) and 1 Zn at 2.14 Å", "H1 and H5": "1 O at 0.98 Å, facing 1 N at 1.83 to 1.88 Å (O–H···N 156 to 157°)", "H2 and H8": "1 O at 0.99 Å, facing 1 O at 1.68 to 1.69 Å (O–H···O 167 to 173°)", "H3, H4, H6 and H7": "1 O at 0.97 to 0.98 Å, facing 1 O at 1.75 to 1.89 Å (O–H···O 157 to 169°)"}, "lowest_mixture_of_other_formulas": [{"formula": "(NH4)2CO3·H2O", "space_group": "Pnma", "share_of_atoms": 0.405, "formation_energy_eV_per_atom": -0.855, "structure_is_from": "OQMD"}, {"formula": "NH4CH2O2N", "space_group": "Ibam", "share_of_atoms": 0.262, "formation_energy_eV_per_atom": -0.731, "structure_is_from": "the Materials Project"}, {"formula": "ZnCO3", "space_group": "R-3c", "share_of_atoms": 0.238, "formation_energy_eV_per_atom": -1.623, "structure_is_from": "the Materials Project"}, {"formula": "N2", "space_group": "P4_2/mnm", "share_of_atoms": 0.095, "formation_energy_eV_per_atom": -0.047, "structure_is_from": "the Materials Project"}], "energy_above_that_mixture_meV_per_atom": 139}, "measured": ["Measured at an unlisted temperature: a = 7.153 Å, b = 7.752 Å, c = 8.775 Å, α = 97.05°, β = 112.73° and γ = 108.63° (Wu et al., CrystEngComm, 2010; COD 7211536). The relaxed volume is 6.0% smaller. In the measured cell, the relaxed fractional coordinates put every atom but H within 0.14 Å of its measured place, and every H within 0.24 Å. A measured place of H is often rough, above all where it was found with X-rays, which hardly see H and put it too near the atom that it is bonded to.", "Measured: volume 9.72 Å³/atom (293 K, diffraction)."], "notes_on_the_results": {"notes": ["DFT reaches this structure both by itself and after a learned potential has taken the relaxation's first steps. No distortion of lower symmetry was looked for, except any that an order of spins or orbitals brings, so the crystal may be unstable against one.", "Its volume ends 6% smaller than in the measured structure from which it began. The calculation leaves out thermal and zero-point expansion.", "The strongest bonds, judged by their lengths, form separate Zn₂C₄O₁₀N₈H₁₂ and H₂O groups, and the shortest contact between those is O–H at 1.68 Å. That joins two of one kind of part, and not parts of different kinds. Between atoms other than H it is O–O at 2.65 Å.", "The relaxed crystal is itself among the listed phases, and the Materials Project or the COD lists a sample in its space group.", "No moments survive from a start with parallel spins.", "The band gap is indirect, from the zone-boundary point k = (0, 0.5, −0.5) to the zone-boundary point k = (0.5, 0, 0). The least direct gap lies at a point near k = (0.1, −0.5, 0.4). Here k is in the reciprocal axes of the conventional cell."]}, "run_times": {"relaxation_and_ground_state": ["The learned potential PET-MAD, first guess at the structure, which DFT may not use (42 atoms): 29 s on 4 vCPUs (AMD EPYC).", "r²SCAN+rVV10 single point, 2 runs (42 atoms, 36 k-points, spin-polarised): 11 to 12 s each on 16 vCPUs (AMD EPYC).", "r²SCAN+rVV10 relaxation, 5 runs (42 atoms): from 8 s (36 k-points, 2 steps) to 31 s (36 k-points, 13 steps) on 16 vCPUs, summing to 84 s.", "r²SCAN+rVV10 single point with band energies, 3 runs (42 atoms, 36 k-points): from 8 s (bands at 15 k-points) to 24 s (bands at 146 k-points) on 16 vCPUs, summing to 46 s.", "Together these used 43 vCPU-minutes."]}}